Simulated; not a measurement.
{"formula": "Ba3Gd2P4S16", "space_group": "Pbcn", "property": "relaxed structure and ground state", "method": {"name": "rVV10", "program": "VASP 6.6.1", "in_general": "The crystal is relaxed with density functional theory in VASP, a plane-wave PAW code, using rVV10, a nonlocal van der Waals functional, with spin. DFT starts from a learned potential's guess (PET-MAD or PET-OMat) where that lies near the starting structure, and from the starting structure too where the guess goes far. A few collinear magnetic orders are tried wherever a moment survives, and the relaxation keeps the starting symmetry unless such an order lowers it. All this is at 0 K, for perfectly ordered crystals, without zero-point energy, spin–orbit coupling or a Hubbard U. VASP gives the energies, forces and stresses, and our own optimiser moves the atoms and the cell, with the stress corrected for the finite cutoff."}, "values": {"volume_Å3_per_atom": 25.35, "density_g_per_cm3": 3.57, "formation_energy_eV_per_atom": -1.241, "band_gap_eV": 1.33, "least_direct_gap_eV": 1.33, "magnetic_order": "antiferromagnetic", "net_spin_moment_μB_per_formula_unit": 0.0, "largest_atomic_spin_moment_μB": 6.89}, "structure": {"cell": {"a": 19.248, "b": 10.334, "c": 12.744}, "sites": [["Ba", "4c", 0, 0.1201, 0.25], ["Ba", "8d", 0.2282, 0.2148, 0.614], ["Gd", "8d", 0.0746, 0.3701, 0.8882], ["P", "8d", 0.1041, 0.4948, 0.1405], ["P", "8d", 0.131, 0.0559, 0.9531], ["S", "8d", 0.0165, 0.3863, 0.1007], ["S", "8d", 0.0311, 0.1149, 0.9148], ["S", "8d", 0.0702, 0.3175, 0.6683], ["S", "8d", 0.1459, 0.0644, 0.1159], ["S", "8d", 0.1497, 0.1248, 0.3955], ["S", "8d", 0.1538, 0.4316, 0.2711], ["S", "8d", 0.1708, 0.4953, 0.5152], ["S", "8d", 0.1941, 0.202, 0.8885]], "relaxed_in": "rVV10", "starting_structure": "a measured one from the Crystallography Open Database", "before_relaxation": {"space_group": "Pbcn", "cell": {"a": 19.127, "b": 10.28, "c": 12.648}, "sites": [["Ba", "4c", 0, 0.1196, 0.25], ["Ba", "8d", 0.2279, 0.2108, 0.6111], ["Gd", "8d", 0.0737, 0.3714, 0.8871], ["P", "8d", 0.1032, 0.4957, 0.1396], ["P", "8d", 0.131, 0.0597, 0.9517], ["S", "8d", 0.0167, 0.3871, 0.1005], ["S", "8d", 0.032, 0.1165, 0.9139], ["S", "8d", 0.0699, 0.3188, 0.6674], ["S", "8d", 0.1464, 0.0685, 0.1126], ["S", "8d", 0.1505, 0.1185, 0.3946], ["S", "8d", 0.1529, 0.4325, 0.2688], ["S", "8d", 0.1688, 0.4931, 0.5148], ["S", "8d", 0.193, 0.205, 0.8859]]}}, "measured": ["The calculation began from the structure of COD 4000672 (Klawitter et al., Chemistry of Materials, 2005, doi:10.1021/cm051860n)."], "notes_on_the_results": {"notes": ["Relaxed Ba₃Gd₂P₄S₁₆: space group Pbcn, 100 atoms in the primitive cell, 25.35 Å³ per atom, 3.57 g/cm³", "Neighbours: Ba1 has 8 S at 3.27 to 3.43 Å. Ba2 has 9 S at 3.24 to 3.56 Å. Gd has 8 S at 2.79 to 3.07 Å. P1 and P2 have 4 S at 2.03 to 2.11 Å. S1 and S3 have 1 P at 2.08 to 2.09 Å, 2 Gd at 2.86 to 3.07 Å and 1 Ba at 3.30 to 3.36 Å. S2 and S6 have 1 P at 2.03 to 2.07 Å, 1 Gd at 2.79 to 2.96 Å and 1 Ba at 3.27 to 3.38 Å. S4 has 1 P at 2.10 Å and 3 Ba (1 at 3.29, 1 at 3.33 and 1 at 3.34 Å). S5 has 1 P at 2.04 Å and 2 Ba at 3.30 and 3.43 Å. S7 and S8 have 1 P at 2.05 to 2.11 Å, 1 Gd at 2.83 to 2.88 Å and 2 Ba at 3.24 to 3.56 Å. The shortest Ba–P distance is 3.85 Å.", "Formation energy: −1.241 eV per atom, from bcc Ba (space group Im-3m), hcp Gd (space group P6_3/mmc, antiferromagnetic in rVV10, unlike the real metal), black P (space group Cmce; measured enthalpies usually start from red P or else from white P, which lies higher) and orthorhombic S₈ (space group Fddd).", "Magnetism: antiferromagnetic, with no net moment. Spins are parallel out to 4.54 Å, and opposed in all of the Gd–Gd pairs at 4.86 Å and in all at 6.91 Å. The spins form (010) layers 2.5 to 2.7 Å apart, two up and two down. The moments within atomic spheres, whose radii are about 0.4 of each atom's shortest bond and so grow with it, are Gd ±6.89 μB. A doubled cell would be over our limit of 80 atoms, so spins that are one cell apart were parallel in every start.", "This is the lowest state found from five collinear starts. On the structure relaxed from parallel spins, rougher runs with fewer k-points give the states these energies in meV per Gd, by the share of Gd–Gd pairs that are opposed: this order (none at 4.54 Å, all at 4.86 Å and all at 8.50 Å), −0.5; none at 4.54 Å, all at 4.86 Å and none at 8.50 Å, −0.5; all at 4.54 Å, all at 4.86 Å and all at 8.50 Å, −0.3; all at 4.54 Å, all at 4.86 Å and none at 8.50 Å, −0.3; parallel, 0. With the full k-points, and relaxed only where that promised a gain, this state lies 0.5 meV per Gd below parallel spins. Relaxing this order promised next to no gain, so its structure is the one to which the parallel start relaxed.", "Band gap (rVV10): 1.33 eV, direct, at Γ. The conduction bands are as low at the zone-boundary point k = (0, 0.5, 0), to within 0.01 eV. Here k is in the reciprocal axes of the conventional cell."]}, "run_times": {"this_calculation": ["The learned potential PET-OMat, first guess at the structure, which DFT may not use (100 atoms): 11 s on 4 vCPUs (AMD EPYC).", "VASP, rVV10 single point, 8 runs (100 atoms, spin-polarised): from 36 min (4 k-points, light settings) to 2.3 h (12 k-points) on 32 vCPUs, summing to 11 h.", "The learned potential PET-OMat, finite-difference Hessian to precondition DFT's relaxation (100 atoms): 28 s on 4 vCPUs (AMD EPYC).", "VASP, rVV10 relaxation (100 atoms, 4 k-points, spin-polarised, 6 steps): 5.6 h on 32 vCPUs (AMD EPYC).", "VASP, rVV10 single point with band energies (100 atoms, 12 k-points, bands at 29 k-points, spin-polarised): 6.7 h on 32 vCPUs (Intel Xeon).", "Together these used 735 vCPU-hours."]}}